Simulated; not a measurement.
{"formula": "Co3O4", "space_group": "Fd-3m", "property": "the elastic constants, and the bulk, shear and Young's moduli, in HSE06+D3", "method": {"name": "small strains in HSE06, starting from the crystal as relaxed in HSE06+D3", "program": "dft", "run_in": "HSE06+D3", "as_run": ["The DFT code strained the relaxed crystal in HSE06+D3. Its stresses aren't corrected for its coarse k-mesh, since we make no such correction for a magnetic insulator."], "in_general": "The crystal is relaxed in HSE06, with D3 dispersion if its ground state is in HSE06+D3 or has layers, chains or molecules, and strained slightly along each independent direction, in its magnetic order. Each cell's atoms are relaxed on a coarse k-mesh, and r²SCAN's change of stress on a fine one corrects for that, except in magnetic, correlated or nearly gapless insulators. The moduli are Hill's means at 0 K. The DFT code relaxes the crystal and each strained cell's atoms, and gives the stresses. Our own scripts combine them and fit the constants."}, "notes": ["The DFT code strained the relaxed crystal in HSE06+D3. Its stresses aren't corrected for its coarse k-mesh, since we make no such correction for a magnetic insulator."], "caution": "Some of these results are doubtful; see the notes after them.", "values": {"bulk_modulus_in_HSE06+D3_in_GPa": 243, "shear_modulus_in_HSE06+D3_in_GPa": 96, "Young's_modulus_in_HSE06+D3_in_GPa": 254}, "structure": {"origin_choice": 2, "cell": {"a": 8.008}, "sites": [["Co", "8a", 0.125, 0.125, 0.125], ["Co", "16d", 0.5, 0.5, 0.5], ["O", "32e", 0.2642, 0.2642, 0.2642]], "relaxed_in": "HSE06+D3", "starting_structure": "a measured one from the Crystallography Open Database"}, "notes_on_the_results": {"notes": ["Elastic constants in GPa (atoms relaxed under strains of about 1%, averaged over magnetic domains): C₁₁ = 332, C₁₂ = 199, C₄₄ = 122.", "A polycrystal, by Hill's mean: bulk modulus 243 GPa, shear modulus 95.9 GPa, Young's modulus 254 GPa, Poisson's ratio 0.33."], "on_the_method": {"caveats": ["D3's coefficients change steeply with this crystal's size, which may have given it a false cell, energy, modulus or magnetic order."]}}, "run_times": {"this_calculation": ["HSE06+D3 relaxation in a fixed cell for the elastic constants, 5 runs (28 atoms, 25 k-points, spin-polarised): from 3.8 min (2 steps) to 21 min (6 steps) on 16 vCPUs, summing to 80 min."]}}